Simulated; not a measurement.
{"formula": "Mn2ZnAs2", "space_group": "P-3m1", "property": "relaxed structure and ground state", "method": {"name": "PBE", "program": "dft", "in_general": "The crystal is relaxed with density functional theory in a plane-wave PAW code, using PBE, a GGA functional, with spin. DFT starts from a learned potential's guess (PET-MAD or PET-OMat) where that lies near the starting structure, and from the starting structure too where the guess goes far. A few collinear magnetic orders are tried wherever a moment survives, and the relaxation keeps the starting symmetry unless such an order lowers it. All this is at 0 K, for perfectly ordered crystals, without zero-point energy, spin–orbit coupling, a Hubbard U or long-range dispersion forces.", "caveats": ["This follows a structure of 1991, with all the Zn in octahedra. The real crystal may have Zn and Mn mixed."]}, "values": {"volume_Å3_per_atom": 18.1, "density_g_per_cm3": 5.96, "formation_energy_eV_per_atom": 0.034, "band_gap_eV": 0.0, "magnetic_order": "antiferromagnetic", "net_spin_moment_μB_per_formula_unit": 0.0, "largest_atomic_spin_moment_μB": 3.29}, "structure": {"cell": {"a": 3.971, "c": 6.628}, "sites": [["Mn", "2d", "1/3", "2/3", 0.3943], ["Zn", "1a", 0, 0, 0], ["As", "2d", "1/3", "2/3", 0.7646]], "relaxed_in": "PBE", "starting_structure": "a calculated one from the Materials Project", "before_relaxation": {"space_group": "P-3m1", "cell": {"a": 3.958, "c": 6.418}, "sites": [["Mn", "2d", "1/3", "2/3", 0.3775], ["Zn", "1a", 0, 0, 0], ["As", "2d", "1/3", "2/3", 0.7563]]}}, "notes_on_the_results": {"notes": ["Relaxed Mn₂ZnAs₂: space group P-3m1, 5 atoms in the primitive cell, 18.10 Å³ per atom, 5.96 g/cm³", "Neighbours: Mn has 4 As (1 at 2.45 and 3 at 2.52 Å) and 3 Mn at 2.69 Å [MnAs₄ tetrahedron, angles 104 to 115°]. Zn has 6 As at 2.77 Å [ZnAs₆ octahedron]. As has 4 Mn (1 at 2.45 and 3 at 2.52 Å) and 3 Zn at 2.77 Å. The shortest Mn–Zn distance is 3.48 Å and Zn–Zn 3.97 Å.", "Formation energy: 0.034 eV per atom, from α-Mn (space group I-43m, taken as ferrimagnetic, unlike the real metal), hcp Zn (space group P6_3/mmc) and grey As (space group R-3m).", "Magnetism: antiferromagnetic, with no net moment. Spins are opposed in all of the Mn–Mn pairs at 2.69 Å. The spins form (001) layers 1.4 to 5.2 Å apart, two up and two down. The moments within atomic spheres, whose radii are about 0.4 of each atom's shortest bond and so grow with it, are Mn ±3.29, Zn ±0.07 μB.", "This is the lowest state found from 22 collinear starts. On one structure close to the final one, rougher runs with fewer k-points give the states these energies in meV per Mn, by the share of Mn–Mn pairs that are opposed: this order (all at 2.69 Å and none at 5.71 Å), −258; all at 2.69 Å and all at 5.71 Å, −249; 2/3 at 2.69 Å and 2/3 at 5.71 Å, −160; 1/3 at 2.69 Å and 1/3 at 5.71 Å, −82; parallel, 0. With each relaxed and with the full k-points, this state lies 186 meV per Mn below parallel spins. The list leaves out further states, from −34 up.", "Band gap (PBE): none, so it is a metal. The density of states at the Fermi level, averaged over about 0.1 eV, is 0.41 per eV per atom."]}, "run_times": {"this_calculation": ["The learned potential PET-OMat, first guess at the structure, which DFT may not use (5 atoms): 8 s on 4 vCPUs (AMD EPYC).", "PBE single point, 28 runs: from 4 s (5 atoms, 450 k-points, spin-polarised, light settings) to 27 s (5 atoms, 1,176 k-points, spin-polarised) on 4 vCPUs, summing to 5.4 min.", "PBE single point, 4 runs (spin-polarised, light settings): from 5 s (10 atoms, 288 k-points) to 15 s (20 atoms, 144 k-points) on 16 vCPUs, summing to 36 s.", "PBE relaxation, 3 runs (5 atoms, 450 k-points, spin-polarised, 7 steps): 17 to 32 s each on 4 vCPUs (Intel Xeon), summing to 69 s.", "PBE relaxation (10 atoms, 225 k-points, spin-polarised, 6 steps): 9 s on 16 vCPUs (AMD EPYC).", "PBE single point with band energies (10 atoms, 588 k-points, bands at 178 k-points, spin-polarised): 16 s on 16 vCPUs (AMD EPYC).", "Together these used 43 vCPU-minutes."]}}